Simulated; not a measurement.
{"subject": "Diffusion of one S adatom on Os(0001)", "series": ["Adatoms on Os(0001), in which the adatom changes", "S adatoms on metals' close-packed faces, in which the substrate's metal changes"], "substrate": "The cell has Os₆₄ and one adatom, in 10.92 × 10.92 Å at 60°, and is 22.0 Å high. It was cut from the hcp crystal (a = 2.731 Å in r²SCAN+rVV10, and r²SCAN+rVV10's c/a of 1.578), with close-packed rows along x, and its lowest 32 atoms are held. The clean slab was relaxed in each semilocal method, also from one random shake, which found nothing lower by over 0.02 eV. No other reconstruction was tried, whatever the real face does.", "method": {"r²SCAN+rVV10": "Plane-wave PAW in the DFT code, with a cutoff of 570 eV (the middle of a smooth one), 3 × 3 k-points centred on Γ, Gaussian smearing of 0.15 eV extrapolated to zero, and a dipole correction. Sites and saddles were run without spin, unless a test of each found a lower magnetic state. Each site and saddle is converged to 0.03 eV/Å on DFT's own forces, and each saddle's DFT curvature along its path is negative or nearly zero, unless a doubt says otherwise. Forces had an SCF tolerance of 1e-6 eV an atom, which is looser than the default. Each energy had the default, and the program's search for lower electronic states.", "PBEsol": "Converged in the same way at its own lattice constant (-0.1%), with a cutoff of 420 eV. Its points began at r²SCAN+rVV10's, and it had no search of its own for other sites or paths.", "RPBE": "Converged in the same way at its own lattice constant (+1.2%), with a cutoff of 420 eV. Its points began at r²SCAN+rVV10's, and it had no search of its own for other sites or paths.", "search": "The learned potential PET-MAD-S v1.6.0, corrected to this case's 13 r²SCAN+rVV10 points, proposed the structures. From 6 unlike places it found 2 sites and traced 2 paths between sites. Exchange with the surface's atoms isn't covered. Every energy here is DFT's, but which sites a saddle joins, and the stability of each point in other directions, rest on that corrected potential.", "left_out": "The energies have no zero-point or thermal part, and no spin–orbit coupling. The cell is neutral, and the surface has no defects but those named."}, "known_errors": ["Against 87 measured barriers on flat faces, mostly of metals, r²SCAN+rVV10's median error is 26% (0.08 eV), more often too high than too low, which misses our mark of 20%. Between cases that share an adatom or a substrate and differ by over 0.1 eV, it has the right order in 169 of 186 pairs, with a mean error of 47% of the mean difference. The measurements have errors too, and those of different laboratories sometimes differ severalfold. On the 67 that all three have, the median errors are 25% in r²SCAN+rVV10, 26% in PBEsol and 19% in RPBE.", "Against 26 measured adsorption energies of metal atoms, nearly all on metals, r²SCAN+rVV10's median error is 26% (0.53 eV; always guessing the measured median gives 15%), and it binds too strongly in 21. That misses our mark of 10%.", "A harder search from other starts, begun on another potential, was made for 24 random cases of this sort. It changed none of 31 barriers by over 0.03 eV, and 2 more had a value in only one of the searches. Rearranged structures are only met by chance, and it met one over 0.1 eV below the usual search's lowest in 1 of those cases. In one its lowest site was 1.6 eV (20%) higher.", "In 15 random cases on flat metals, two more layers with a finer k-mesh and more vacuum changed barriers by a mean of 0.01 eV (2% of their mean size) and at most 0.03 eV, and adsorption energies by a mean of 0.04 eV (1% or less of their mean size) and at most 0.14 eV. In 1 case the larger cell gave no barrier. In one more the two cells' lowest sites were unlike structures, 2.8 eV apart.", "In 11 random cases on flat metals, a wider cell changed barriers by a mean of 0.01 eV (3% of their mean size) and at most 0.07 eV, and adsorption energies by a mean of 0.04 eV (1% of their mean size) and at most 0.11 eV. In one more the two cells' lowest sites were unlike structures, 1.1 eV apart."], "meanings": "An adsorption energy is from the clean slab and the free atom, and is negative where the atom binds. A barrier for hopping is the highest saddle on the lowest route that was found from the adatom's lowest site to a copy of it, less that site's energy. A structure counts as rearranged, and not as a site, if an atom of the slab has left its place, or if the adatom lies over 2 Å below where it would touch the slab from above (by covalent radii).", "energies_eV": {"barrier for hopping, in the easiest direction": {"r²SCAN+rVV10": 0.624, "PBEsol": 0.614, "RPBE": 0.573}, "adsorption energy": {"r²SCAN+rVV10": -5.984, "PBEsol": -6.259, "RPBE": -5.275}}, "agreement_between_methods": ["The barrier for hopping spans 0.051 eV among these 3 methods, or 8% of their mean size.", "The adsorption energy spans 0.984 eV among these 3 methods, or 17% of their mean size.", "They agree on the sign of each energy that more than one of them gives."], "rates_per_second": {"about": "At 25, 100, 250 and 400 °C, for crossing one copy of that saddle from the site that its barrier counts from, by transition-state theory with no tunnelling or recrossing. Every method takes r²SCAN+rVV10's prefactors, which treat the adatom alone, on a held slab, as a quantum harmonic oscillator. The prefactors haven't been checked against measurements, and an error of 0.1 eV in a barrier changes a rate 49-fold at 25 °C and 5.6-fold at 400 °C.", "hopping, in the easiest direction": {"prefactor": "7.3e12, 7.2e12, 7.1e12, 7.0e12 (from vibrations of 7.4, 7.4 and 10.7 THz at the site, and 7.6 and 11.0 THz across the saddle)", "r²SCAN+rVV10": "2.1e2, 2.7e4, 6.9e6, 1.5e8", "PBEsol": "3.0e2, 3.7e4, 8.6e6, 1.8e8", "RPBE": "1.5e3, 1.3e5, 2.1e7, 3.6e8", "fastest_over_slowest": "7.3, 4.9, 3.1, 2.4"}}, "routes_in_r²SCAN+rVV10": {"barrier for hopping, in the easiest direction": "Routes of this height span the whole plane. On the corrected potential one of them has 2 moves, of 1.6 and 1.6 Å, and advances by (2.7, 0.0) Å."}, "sites_and_saddles_in_r²SCAN+rVV10": {"lowest site": {"place": "an hcp hollow (above an atom of the second layer)", "nearest_neighbours_A": "3 Os at 2.34", "height_over_the_clean_slab's_outermost_atom_A": 1.71, "most_displaced_atom_of_the_slab": "Os, by 0.11 Å", "adatom's_Bader_charge_e": -0.48, "adatom's_Hirshfeld_moment_muB": 0.0, "change_in_the_work_function_eV": -0.09, "atoms_around_the_adatom_A": "S 0.00 0.00 0.00; Os -1.44 -0.83 -1.65; Os 1.44 -0.83 -1.65; Os 0.00 1.66 -1.65; Os 0.00 -3.20 -1.72; Os -2.77 1.60 -1.72; Os 2.77 1.60 -1.72; Os 0.00 0.00 -3.81"}, "saddle of the hop": {"energy_over_the_lowest_site_eV": 0.624, "place": "a bridge", "nearest_neighbours_A": "2 Os at 2.29", "height_over_the_clean_slab's_outermost_atom_A": 1.85, "most_displaced_atom_of_the_slab": "Os, by 0.06 Å", "adatom's_Bader_charge_e": -0.46, "adatom's_Hirshfeld_moment_muB": 0.0, "change_in_the_work_function_eV": -0.07, "adatom's_rough_share_of_the_motion_along_the_path": 0.92, "atoms_around_the_adatom_A": "S 0.00 0.00 0.00; Os 1.40 0.00 -1.81; Os -1.40 0.00 -1.82; Os 0.00 -2.35 -1.84; Os 0.00 2.41 -1.82; Os 0.00 0.81 -3.95; Os 2.76 -2.36 -1.85; Os -2.76 -2.36 -1.85; Os -2.76 2.41 -1.86; Os 2.76 2.41 -1.86"}, "other site 1": {"energy_over_the_lowest_site_eV": 0.068, "place": "an fcc hollow (above no atom of the second layer)", "nearest_neighbours_A": "3 Os at 2.36", "height_over_the_clean_slab's_outermost_atom_A": 1.8, "most_displaced_atom_of_the_slab": "Os, by 0.05 Å", "adatom's_Bader_charge_e": -0.47, "adatom's_Hirshfeld_moment_muB": 0.0, "change_in_the_work_function_eV": -0.04, "atoms_around_the_adatom_A": "S 0.00 0.00 0.00; Os 1.35 0.78 -1.76; Os -1.36 0.78 -1.76; Os 0.00 -1.56 -1.76; Os 2.77 -1.60 -1.81; Os -2.77 -1.60 -1.81; Os 0.00 3.20 -1.81; Os 0.00 1.58 -3.89; Os -1.37 -0.79 -3.89; Os 1.37 -0.79 -3.89"}}, "clean_surface": {"work_function_eV": {"r²SCAN+rVV10": 5.48, "PBEsol": 5.47, "RPBE": 5.2}, "top_layer's_d_band_centre_from_the_Fermi_level_eV": {"r²SCAN+rVV10": {"Os": -1.7}}}, "free_atom": {"moment_muB": {"r²SCAN+rVV10": 2.0, "PBEsol": 2.0, "RPBE": 2.0}}, "run_times": ["r²SCAN+rVV10 relaxation of a bulk metal in the DFT code (2 atoms): 18 s on 8 vCPUs (AMD EPYC).", "r²SCAN+rVV10 relaxation of a clean slab (64 atoms): 483 s on 16 vCPUs (AMD EPYC).", "search for sites and paths on the learned potential PET-MAD-S v1.6.0 (65 atoms): 74 s on 8 vCPUs (Intel Xeon).", "r²SCAN+rVV10 single points that steer the search in the DFT code, 2 runs (65 atoms): 12 to 16 s each on one H100.", "search for sites and paths on the learned potential PET-MAD-S v1.6.0, corrected to the DFT points so far, 3 runs (65 atoms): 98 to 207 s each on 8 vCPUs (AMD EPYC, Intel Xeon).", "r²SCAN+rVV10 points that settle a minimum, and its search for lower states, in the DFT code, 2 runs (65 atoms): 49 to 64 s each on one H100.", "r²SCAN+rVV10 points that settle a saddle, and its search for lower states, in the DFT code (65 atoms): 60 s on one H100.", "r²SCAN+rVV10 single point of a clean slab, with the search for lower states, in the DFT code (64 atoms): 1,715 s on 16 vCPUs (Intel Xeon).", "r²SCAN+rVV10 states of a free atom in the DFT code (1 atoms): 321 s on 8 vCPUs (AMD EPYC).", "r²SCAN+rVV10 single points for the adatom's vibrations in the DFT code, 2 runs (65 atoms): 28 to 30 s each on one H100.", "PBEsol relaxation of a bulk metal in the DFT code (2 atoms): 9 s on 8 vCPUs (AMD EPYC).", "PBEsol relaxation of a clean slab, 2 runs (64 atoms): 23 to 319 s each on 16 vCPUs (AMD EPYC).", "PBEsol single point of a clean slab, with the search for lower states, in the DFT code (64 atoms): 318 s on 16 vCPUs (AMD EPYC).", "PBEsol states of a free atom in the DFT code (1 atoms): 37 s on 8 vCPUs (AMD EPYC).", "PBEsol points that settle a minimum, and its search for lower states, in the DFT code, 2 runs (65 atoms): 26 to 32 s each on one H100.", "PBEsol points that settle a saddle, and its search for lower states, in the DFT code (65 atoms): 34 s on one H100.", "RPBE relaxation of a bulk metal in the DFT code (2 atoms): 9 s on 8 vCPUs (AMD EPYC).", "RPBE relaxation of a clean slab, 2 runs (64 atoms): 32 to 323 s each on 16 vCPUs (AMD EPYC).", "RPBE single point of a clean slab, with the search for lower states, in the DFT code (64 atoms): 361 s on 16 vCPUs (AMD EPYC).", "RPBE states of a free atom in the DFT code (1 atoms): 31 s on 8 vCPUs (AMD EPYC).", "RPBE points that settle a minimum, and its search for lower states, in the DFT code, 2 runs (65 atoms): 30 to 37 s each on one H100.", "RPBE points that settle a saddle, and its search for lower states, in the DFT code (65 atoms): 36 s on one H100."]}